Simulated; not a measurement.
{"formula": "VWMo6", "space_group": "P4/mmm", "property": "phonon-limited electrical resistivity", "method": {"name": "Harmonic phonons and their coupling to the electrons by linear response in PBEsol, with spin–orbit coupling, and then the Boltzmann equation, whose result our own script scales to the converged plasma energy", "program": "dft", "known_error": "In our tests on 16 heavy metals it gave 0.6 to 1.3 times the measured resistivities, and typically 0.85 times."}, "notes": ["Its metals are perfectly ordered here, and a real alloy of them may not be. The resistivity is the ordered model's. Scattering by disorder is left out, and can far outweigh the phonons', so the disordered alloy's may be many times higher.", "The mesh of phonons stands for a supercell 12 Å wide. The electrons' smearing of 0.4 eV, with which the phonons were calculated, can hide a weak charge-density wave. For the sums over the Fermi surface, the phonons and their coupling were interpolated onto a much denser mesh.", "The resistivity that is given without an axis is the inverse of the conductivity's mean over directions, the mean free path is a mean too, and the plasma energy a root mean square.", "In our tests on 19 superconductors, which were without spin–orbit coupling, λ in PBEsol missed the value inferred from experiment by a factor of 1.4 on average.", "It's in PBEsol since we don't run r²SCAN's linear response with spin–orbit coupling."], "caution": "Some of these results are doubtful; see the notes after them.", "structure": {"cell": {"a": 4.43, "c": 6.265}, "sites": [["V", "1a", 0, 0, 0], ["W", "1d", 0.5, 0.5, 0.5], ["Mo", "1b", 0, 0, 0.5], ["Mo", "1c", 0.5, 0.5, 0], ["Mo", "4i", 0, 0.5, 0.2474]], "relaxed_in": "r²SCAN", "starting_structure": "a calculated one from the Open Quantum Materials Database"}, "values": {"resistivity_300K_microohm_cm": 7.1, "resistivity_by_axis_300K_microohm_cm": {"a": 7.0, "c": 7.4}, "resistivity_rise_300K_percent_per_K": 0.39, "resistivity_77K_microohm_cm": 0.7, "resistivity_of_8nm_wire_along_best_of_three_axes_300K_microohm_cm": 18, "current_weighted_mean_free_path_300K_nm": 14, "drude_lifetime_300K_fs": 15, "electronic_thermal_conductivity_by_wiedemann_franz_300K_W_per_m_K": 100, "plasma_energy_eV": 6.7, "plasma_energy_by_axis_eV": {"a": 6.8, "c": 6.6}, "root_mean_square_fermi_speed_1e6_m_per_s": 0.71, "states_of_both_spins_at_fermi_level_per_eV_per_atom": 0.51, "electron_phonon_coupling_lambda": 0.31, "transport_electron_phonon_coupling": 0.31, "phonon_energy_below_which_half_of_the_transport_coupling_lies_meV": 26, "phonon_energy_below_which_half_of_the_resistivity_at_77K_lies_meV": 23}, "ground_state": {"method": "r²SCAN", "program": "dft", "energy_above_hull_meV_per_atom": 2, "magnetic_order": "none"}, "notes_on_the_results": {"notes": ["The values aren't for the structure given, but for the one to which it relaxes again in PBEsol without spin–orbit coupling, where its volume is 1.9% smaller.", "In μΩ cm, the resistivity is 1207 times the transport coupling, λ_tr, over the square of the plasma energy in eV, times 0.92 for how fully 300 K excites the phonons, and times 0.93 for the rest: the current favours the states that scatter least, and the bands change within kT of the Fermi level. The rise with temperature and the value at 77 K are by Ziman's formula, which at 77 K lay 10 to 80% above the full Boltzmann equation in our tests.", "The wire is a square one along a, the best of three directions at right angles, whose walls scatter every electron diffusely. Wires in other directions may differ: in our two tests on cubic metals, they gave up to 7% more in NiAl, and about twice as much in ReO₃.", "The mean free path isn't scaled to the converged plasma energy, and its convergence with the mesh for the Fermi surface wasn't checked. With an eighth of the points on the mesh for the Fermi surface, the resistivity comes out 1% lower, and the wire's differs by under 1%. The full mesh's density of states is within 3% of the converged one. The phonons' own mesh wasn't refined. At q = (0.5, 0, 0), q = (0.5, 0, 0.5), q = (0.5, 0.5, 0) and q = (0.5, 0.5, 0.5) in the reciprocal axes of the cell that is given, where a distortion would double the primitive cell, the phonons are merely interpolated, so an instability there could be missed."]}, "run_times": {"this_property": ["PBEsol single point, 2 runs (8 atoms): 4 s (72 k-points) and 8 s (720 k-points) on 4 vCPUs (Intel Xeon).", "PBEsol relaxation, 2 runs (8 atoms): 9 s (294 k-points, 6 steps) and 13 s (720 k-points, 4 steps) on 4 vCPUs (Intel Xeon).", "PBEsol+SOC DFPT electron–phonon coupling with its ground state, Boltzmann resistivity and Eliashberg equations (8 atoms, 486 k-points, 18-point q-mesh, 9,216-point fine k- and q-mesh): 41 min on 60 vCPUs (Intel Xeon).", "Together these used 41 vCPU-hours."]}}